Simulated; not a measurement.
{"material": "A free film of α-PbO₂-type (Pbcn) TiO2 with (100) faces, 8 layers of cations thick, at its crystal's own lattice, bare", "series": ["A free film of α-PbO₂-type (Pbcn) TiO2 with (100) faces, at its crystal's own lattice, bare. What changes is the thickness.", "A free film of a compound in the phase α-PbO₂-type (Pbcn) with (100) faces, 8 layers of cations thick, at its crystal's own lattice, bare. What changes is the compound."], "method": "Plane-wave PAW DFT in VASP 6.6.1, with static nuclei and a 600 eV cutoff, on a neutral periodic film of Ti16O32 with 14 Å of vacuum and a dipole correction. It was cut from the crystal's r²SCAN+rVV10 structure (indexed on a cell of 4.535, 5.497 and 4.885 Å at 90.0°, 90.0° and 90.0°), with a face of 4.885 × 5.497 Å at 90.0°. Energies are on a 2×2 k-mesh that is shifted off Γ. Levels are on a 4×2 one with Γ, which can miss a band's edge, and so are HSE06's energies, as differences from r²SCAN+rVV10's. One-shot HSE06 is HSE06's energy and levels on r²SCAN+rVV10's orbitals, without self-consistency. There is no vibrational energy, substrate or electrode. The learned potential PET-MAD, with an electrostatic term of ours, relaxed 178 arrangements of a face on 1 cut between the layers of cations, with the inside held, and then 10 whole films. With its steps, r²SCAN+rVV10 relaxed 1 structure. No larger cell was searched, and no other phase unless the film fell into it. Every atom was free, with no symmetry. The other functionals' values are single points on that structure and on its crystal's. By our own marks, a film keeps its phase if at most a twentieth of its middle layers' bonds break, as few are new, and as vectors they lie within 0.35 Å of the crystal's on average. A bond that moves by over 1.2 Å counts as broken.", "known_errors": ["r²SCAN+rVV10's bare surface energies, as means over Wulff shapes, against 17 measured on oxides, nearly all by calorimetry on powders: 28% off on average (our mark is 25%), and 7 are too large in size; the changes between them are 79% off (mark 50%), and 37 of 49 go the right way. This missed our marks. The measurements disagree too: monoclinic ZrO2 has 3.45 J/m² by its heat of solution (Radha et al., 2009), and 1.93 by that of adsorbing water (Drazin and Castro, 2015).", "r²SCAN+rVV10's shifts of the outer atoms, against 18 from diffraction on TiO2, Al2O3, MgO and ZnO: 64% off on average (our mark is 40%), and 12 are too large in size; 16 of 18 have the right sign. This missed our marks.", "The crystals' ionisation energies in HSE06, one-shot or self-consistent, against 9 from photoemission on oxides and GaN: 7% off on average (our mark is 10%), and 3 are too large in size; the changes between them are 71% off (mark 50%), and 24 of 27 go the right way. This missed our marks.", "A search with twice the effort, from another seed, found a lower form, by over 0.02 J/m², in 0 of 40 bare films that keep their phase. The largest gain was 0.00 J/m², or 0% of their mean surface energy.", "The records give the forms so found, but a film with no such start may have missed as much.", "In PBEsol, Quantum ESPRESSO's energies for each area differ from VASP's by 1.1% on average, in 82 of our bare films.", "On average over the 83 of our bare TiO2 films that had both, one-shot HSE06 differs from self-consistent HSE06 by 1.2% in the energy for each area, -0.04 eV (-0.4%) in the ionisation energy and +0.40 eV (+10.1%) in the gap.", "All these functionals put the anatase, brookite and α-PbO₂-type crystals under rutile, but calorimetry has the first two 27 and 7 meV per cation over it (Ranade et al., 2002), so comparisons of TiO2's phases are biased against rutile."], "thickness_at_the_crystal's_density_nm": 1.81, "r²SCAN+rVV10_phase": "Of the 60 bonds that its middle has as cut, it has broken 0, and it has made 0 new. As vectors they lie 0.04 Å from the crystal's. The coordination there is 5.6. So it keeps its phase.", "energies": {"about": "The film's energy over that of its crystal, for the area of its two faces, so it's their mean.", "surface_energy_J_per_m2": {"r²SCAN+rVV10": 1.725, "r²SCAN": 1.476, "PBEsol": 1.298, "LDA": 1.513, "one-shot HSE06": 1.281, "spread_as_percent_of_the_main_value": 26}, "the_compound's_usual_phase": "rutile (P4₂/mnm)", "the_film's_energy_over_that_phase's_crystal_meV_per_cation": {"r²SCAN+rVV10": 334.8, "r²SCAN": 289.7, "PBEsol": 249.0, "LDA": 288.8, "one-shot HSE06": 259.7}, "its_own_crystal's_part_of_that_meV_per_cation": {"r²SCAN+rVV10": -26.6, "r²SCAN": -19.5, "PBEsol": -23.0, "LDA": -28.2, "one-shot HSE06": -8.7}}, "r²SCAN+rVV10_stress": {"about": "The film's stress beyond its crystal's, as the mean of its two faces. It's positive where a face would shrink, and x is along the cell's first axis.", "surface_stress_N_per_m": {"xx": -5.74, "yy": -1.19, "xy": 0.0}}, "levels_eV": {"the_top's_vacuum_over_the_bottom's": {"r²SCAN+rVV10": -0.01, "r²SCAN": -0.01, "PBEsol": -0.01, "LDA": -0.01}, "about_the_edges": "Against the vacuum beside each face. The film's own edges are its last filled and first empty levels, wherever in the film they lie. The crystal's edges are those of the bulk, placed by the mean potential at the middle layers' cations, so they leave out surface states and confinement.", "the_film's_own_edges": {"r²SCAN+rVV10": {"top": {"ionisation_energy": 8.14, "electron_affinity": 5.1}, "bottom": {"ionisation_energy": 8.15, "electron_affinity": 5.11}, "gap": 3.04}, "one-shot HSE06": {"top": {"ionisation_energy": 8.84, "electron_affinity": 4.22}, "bottom": {"ionisation_energy": 8.85, "electron_affinity": 4.23}, "gap": 4.62}}, "the_crystal's_edges": {"r²SCAN+rVV10": {"top": {"ionisation_energy": 8.16, "electron_affinity": 5.1}, "bottom": {"ionisation_energy": 8.17, "electron_affinity": 5.11}, "gap": 3.05}, "one-shot HSE06": {"top": {"ionisation_energy": 8.82, "electron_affinity": 4.23}, "bottom": {"ionisation_energy": 8.83, "electron_affinity": 4.24}, "gap": 4.59}}}, "r²SCAN+rVV10_structure": {"about": "Coordinations are Hoppe's effective ones, with their weighted bond lengths. An anion's charge is Bader's, with its hydrogens'. A face's anions are those down to 1.2 Å under its outer layer of cations.", "space_group_within_0.05_A": "Pca2_1", "its_cut_leaves_two_like_faces": true, "the_crystal": {"coordination": 5.6, "bond_A": 1.941, "bader_charge_e": 2.35, "anions": ["8 O on 3 cations at 1.97 Å, -1.18 e"]}, "layers_of_cations_from_the_top": {"coordination": [4.5, 5.8, 5.7, 5.6, 5.6, 5.6, 5.8, 4.5], "bond_A": [1.864, 1.943, 1.943, 1.942, 1.942, 1.943, 1.943, 1.864], "bader_charge_e": [2.24, 2.35, 2.35, 2.35, 2.35, 2.35, 2.35, 2.24]}, "spacings_between_them_A": [2.24, 2.259, 2.265, 2.266, 2.266, 2.259, 2.24], "their_changes_from_the_crystal's_percent": [-1.2, -0.4, -0.1, 0.0, -0.1, -0.3, -1.2], "each_face's_anions_and_any_foreign_ones_inside": {"top": ["2 O on 2 cations at 1.82 Å, -1.04 e", "4 O on 3 cations at 1.96 Å, -1.19 e"], "bottom": ["2 O on 2 cations at 1.82 Å, -1.04 e", "4 O on 3 cations at 1.96 Å, -1.19 e"]}, "cell_A": [[4.885, 0.0, 0.0], [0.0, 5.497, 0.0], [0.0, 0.0, 31.9]], "fractional_positions": {"O": "0.0787 0.5935 0.7808; 0.5786 0.4088 0.7808; 0.4264 0.6283 0.7147; 0.9264 0.3740 0.7147; 0.9233 0.8855 0.7114; 0.4232 0.1167 0.7114; 0.0821 0.1187 0.6449; 0.5821 0.8836 0.6449; 0.5809 0.3817 0.6391; 0.0809 0.6205 0.6391; 0.9185 0.3832 0.5740; 0.4185 0.6187 0.5740; 0.4180 0.1192 0.5681; 0.9180 0.8827 0.5681; 0.0800 0.1186 0.5029; 0.5800 0.8833 0.5029; 0.5800 0.3833 0.4971; 0.0799 0.6185 0.4971; 0.9180 0.3826 0.4319; 0.4179 0.6192 0.4319; 0.4185 0.1186 0.4261; 0.9185 0.8831 0.4260; 0.5809 0.8815 0.3609; 0.0809 0.1204 0.3609; 0.5821 0.3834 0.3551; 0.0821 0.6185 0.3551; 0.4232 0.6166 0.2887; 0.9232 0.3853 0.2886; 0.9264 0.8738 0.2853; 0.4264 0.1281 0.2853; 0.5787 0.9084 0.2193; 0.0786 0.0933 0.2192", "Ti": "0.7916 0.6187 0.7476; 0.2916 0.3836 0.7476; 0.2353 0.8430 0.6774; 0.7353 0.1594 0.6774; 0.7510 0.6726 0.6066; 0.2510 0.3295 0.6065; 0.7485 0.1753 0.5355; 0.2485 0.8266 0.5355; 0.7485 0.6753 0.4645; 0.2485 0.3265 0.4645; 0.2509 0.8294 0.3935; 0.7510 0.1725 0.3935; 0.7353 0.6592 0.3226; 0.2352 0.3428 0.3226; 0.2916 0.8834 0.2524; 0.7916 0.1185 0.2524"}}, "run_times": ["a crystal's r²SCAN+rVV10 relaxation in VASP, with steps from PET-MAD (12 atoms): 394 s on 16 vCPUs (AMD EPYC).", "a search of the faces with the learned potential PET-MAD, 2 runs (48 atoms): 103 to 176 s each on 16 vCPUs (AMD EPYC).", "a film's r²SCAN+rVV10 relaxation in VASP, with steps from PET-MAD (48 atoms): 1,373 s on 16 vCPUs (AMD EPYC).", "a film's single points in VASP, in r²SCAN+rVV10, r²SCAN, PBEsol and the LDA, with Bader's charges by critic2 (48 atoms): 1,441 s on 16 vCPUs (AMD EPYC).", "a film's one-shot HSE06 single point in VASP, after one in r²SCAN+rVV10 (48 atoms): 2,116 s on 16 vCPUs (AMD EPYC).", "a crystal's single points in VASP, in r²SCAN+rVV10, r²SCAN, PBEsol and the LDA, with Bader's charges by critic2, 2 runs (6 to 12 atoms): 170 to 208 s each on 8 vCPUs (AMD EPYC).", "a crystal's one-shot HSE06 single point in VASP, after one in r²SCAN+rVV10, 2 runs (6 to 12 atoms): 259 to 351 s each on 8 vCPUs (AMD EPYC).", "a crystal's single points in VASP, in r²SCAN+rVV10, r²SCAN, PBEsol and the LDA, with Bader's charges by critic2 (12 atoms): 270 s on 16 vCPUs (AMD EPYC).", "a crystal's one-shot HSE06 single point in VASP, after one in r²SCAN+rVV10 (12 atoms): 201 s on 16 vCPUs (Intel Xeon).", "a crystal's r²SCAN+rVV10 relaxation in VASP, with steps from PET-MAD (6 atoms): 218 s on 8 vCPUs (AMD EPYC)."]}